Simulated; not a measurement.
{"material": "amorphous SiO₂/largely crystalline HfO₂ with an oxide layer of 75% Zr and 25% Sr", "family": "dipole layers between amorphous silica and largely crystalline hafnia", "design": {"dopant": "Sr", "codopant": "Zr", "share": 75}, "added_cations_1e14_per_cm2": {"Sr": 1.81, "Zr": 5.44}, "method": "Learned potentials made this structure. NEP89 quenched the two films, and PET-MAD relaxed them, and then, with every mass set to 25 u, melted the middle of the stack at 5000 K, held it at 3200 K for 4.5 ps, cooled it to 1400 K in 9 ps and then to 100 K, and relaxed it. r²SCAN at 500 eV (PAW, Γ point, dipole correction) then relaxed it for up to 12 steps, towards 0.12 eV/Å. Atoms tagged 0 stayed where the potentials put them, and those tagged 2 moved as one body. The undoped stacks' and crystalline oxides' values were calculated beforehand in the DFT code, with the same PAW files. A threshold shift is the vacuum step of a blank, which is the same stack with a layer of HfO₂, less this stack's.", "check_against_measurements": "This method missed its check: for six elements, differences between mean shifts were 0.32 V off, where 0.25 was allowed and predicting no change gives 0.44. That supports a large change's direction, and not its size. The other quantities are unchecked. Measured with Sr alone, in other stacks: the most negative of five caps of unknown dose (Kirsch et al., Applied Physics Letters, 2008), whose shifts were 0.25 to 0.6 V in size (Sivasubramani et al., VLSI Symposium 2007). No measured shift was compared for Zr.", "limits": "There is no silicon channel, gate metal or fixed charge, and the layer was put at the interface by hand. The potentials have no explicit long-range electrostatics. PET-MAD's energies favour large dipoles more than r²SCAN's do, so it probably exaggerates differences between layers. The slab's free faces can set its gap. The melt's height is fixed by an assumed volume for each oxide, which the added thickness mostly repeats.", "note": "This is one small glass. Its step scatters from glass to glass by 0.6 to 1.2 V, depending on the layer, so only the mean of many is a prediction. A state's shares are as the DFT code divides it among the atoms, and another division would give other shares.", "zero_of_the_shifts": "The blank only adds HfO₂ to HfO₂, which should shift nothing, yet its vacuum step lies 0.26 ± 0.05 V from that of the stack with no layer, for an unknown cause. So the zero of these shifts is unsure by about that much, and those from the blank were mostly more negative than the measured ones.", "threshold_shift_of_all_cells_V": {"mean": -0.429, "standard_error": 0.064, "cells": 127, "mean_from_the_stack_with_no_layer": -0.161}, "r2SCAN": {"vacuum_step_hafnia_less_silica_eV": -1.602, "slab_gap_eV": 4.131, "highest_filled_state_shares": {"O": 0.95, "Si": 0.0, "Hf": 0.02, "Zr": 0.02, "Sr": 0.01}, "lowest_empty_state_shares": {"O": 0.46, "Si": 0.0, "Hf": 0.51, "Zr": 0.02, "Sr": 0.0}, "threshold_shift_V": 0.511, "largest_force_left_eV_per_angstrom": 0.086, "dopants": {"Sr": {"effective_coordination_number": 6.37, "oxygen_bond_angstrom": 2.63, "share_of_its_oxygens_on_Si": 0.27, "share_of_its_oxygens_on_Hf": 0.55}, "Zr": {"effective_coordination_number": 5.24, "oxygen_bond_angstrom": 2.091, "share_of_its_oxygens_on_Si": 0.28, "share_of_its_oxygens_on_Hf": 0.56}}, "Si_O_Si_bridges": 45, "oxygens_on_one_Si": 6, "O_O_bonds": 0}, "structure_from_the_learned_potentials": {"cell_angstrom": [10.5, 10.5, 29.0], "elements": "O O O Si O O Si Si O O O O O O Si O O Si Si O O O Si O O Si Si Si Si O O O Si Si O O O O O O O O O Si O Si O O O O O O Si Si Si O Si O Si O Si O O Si O Si Si O O O O O O O Hf Hf O O O Hf O O O Hf O Hf Hf O O O O Hf O Hf O O Hf O Hf O Hf O O Hf O Hf O O O O O O Hf O O O O Hf Hf Hf O O O O O Hf O Hf O O O Hf Hf Hf O O Hf O Hf O O O O O O O O O O O Zr O Zr O Zr O O Zr Zr Zr Sr O O O O Sr", "tags": "0101010001001100011110011111000000101000011100110011001110000000111100112121111221111222211111112111122221221222211122112221111212112112212211211111111111111111111111", "positions_angstrom": [[1.491, 1.993, 8.641], [2.234, 4.235, 10.051], [9.067, 2.102, 5.135], [5.183, 8.279, 11.804], [9.126, 8.83, 7.293], [2.557, 2.966, 12.272], [10.117, 4.784, 8.017], [3.852, 3.66, 6.304], [1.049, 8.034, 7.36], [5.005, 8.262, 10.183], [8.272, 7.332, 5.292], [5.706, 0.946, 7.862], [7.507, 2.176, 9.529], [0.164, 10.288, 8.392], [5.2, 6.271, 6.919], [8.322, 10.027, 5.098], [3.523, 3.583, 7.864], [0.68, 0.822, 9.487], [2.123, 4.43, 11.671], [2.989, 5.622, 12.298], [9.1, 6.293, 11.802], [2.605, 4.09, 5.392], [10.39, 8.672, 8.295], [1.403, 10.24, 10.535], [10.467, 8.046, 9.742], [8.558, 2.151, 10.776], [7.567, 10.013, 11.301], [9.7, 4.885, 11.189], [1.323, 4.971, 5.766], [8.034, 4.657, 5.489], [4.728, 7.453, 5.913], [4.507, 6.543, 8.366], [7.152, 0.854, 8.613], [3.943, 8.838, 6.209], [2.524, 7.822, 9.941], [4.949, 4.838, 6.214], [9.986, 4.887, 9.603], [9.481, 3.463, 7.313], [6.614, 1.457, 5.416], [8.233, 0.871, 7.394], [0.058, 4.29, 5.027], [7.332, 10.119, 9.668], [3.663, 0.535, 12.203], [3.894, 7.891, 9.061], [1.112, 4.947, 7.394], [1.286, 8.006, 5.747], [10.035, 1.66, 10.289], [3.786, 2.148, 10.081], [4.82, 10.1, 5.782], [6.773, 6.34, 7.18], [8.663, 3.642, 11.463], [5.689, 6.943, 12.595], [9.26, 3.594, 5.696], [5.319, 1.043, 6.272], [2.745, 2.986, 9.133], [0.757, 8.036, 12.04], [3.843, 2.039, 11.706], [9.29, 6.03, 7.377], [9.034, 8.709, 5.668], [0.013, 8.662, 5.019], [8.076, 6.075, 6.296], [2.578, 8.879, 5.358], [1.52, 6.485, 5.269], [8.101, 0.973, 5.771], [6.231, 9.514, 12.051], [1.285, 8.599, 10.613], [9.652, 7.802, 12.323], [8.013, 1.006, 11.807], [3.565, 8.89, 7.788], [4.25, 2.17, 5.876], [3.079, 10.226, 16.515], [1.613, 3.337, 19.765], [6.872, 5.393, 23.275], [5.462, 9.547, 17.503], [4.16, 5.63, 23.375], [4.415, 6.304, 19.45], [1.178, 10.443, 19.72], [10.418, 7.541, 19.893], [10.336, 5.853, 15.5], [4.276, 1.727, 23.414], [8.184, 0.278, 23.417], [3.953, 1.231, 18.683], [7.651, 3.588, 15.395], [0.931, 5.989, 18.805], [4.94, 0.993, 14.756], [6.941, 7.32, 22.588], [1.378, 3.586, 21.806], [5.238, 7.343, 23.808], [10.458, 3.51, 23.394], [9.126, 2.641, 18.081], [1.701, 4.585, 17.471], [0.231, 1.759, 19.116], [8.738, 8.943, 11.627], [10.419, 9.171, 18.647], [8.262, 1.428, 21.111], [2.357, 6.287, 20.253], [9.534, 9.101, 23.21], [1.445, 1.787, 17.545], [3.061, 3.107, 18.257], [8.508, 8.365, 18.223], [1.246, 0.62, 15.793], [8.0, 8.078, 23.981], [8.287, 6.203, 21.444], [9.15, 5.13, 22.968], [5.667, 1.977, 21.981], [4.523, 10.009, 19.529], [2.69, 2.137, 22.332], [4.87, 5.417, 21.56], [4.132, 2.883, 16.504], [2.306, 5.043, 22.812], [2.955, 0.019, 23.574], [8.459, 9.034, 21.499], [6.362, 3.899, 21.826], [0.056, 9.542, 16.609], [4.267, 6.377, 17.419], [3.467, 9.879, 21.241], [10.233, 6.79, 23.454], [4.149, 8.957, 23.044], [8.416, 6.762, 19.514], [7.216, 8.842, 16.734], [4.607, 3.678, 23.889], [5.468, 0.038, 23.534], [7.995, 3.317, 22.873], [9.274, 0.336, 18.866], [3.783, 8.268, 18.976], [4.898, 0.925, 16.697], [4.344, 4.332, 19.042], [9.361, 1.822, 22.751], [7.015, 3.606, 20.003], [0.182, 0.372, 23.362], [6.415, 6.551, 19.278], [7.574, 1.847, 19.246], [6.804, 0.137, 21.908], [3.502, 8.09, 16.792], [1.294, 7.588, 17.597], [2.853, 7.37, 23.27], [1.663, 0.241, 21.841], [9.504, 7.829, 13.921], [1.27, 6.848, 22.063], [5.775, 8.791, 21.641], [0.3, 1.833, 21.252], [0.083, 5.15, 21.393], [0.812, 8.817, 22.177], [2.481, 1.503, 14.559], [3.752, 8.477, 12.581], [4.93, 4.997, 14.589], [2.27, 4.243, 14.638], [0.55, 4.641, 12.023], [9.498, 5.473, 18.562], [2.385, 7.106, 15.236], [0.732, 4.16, 15.734], [7.755, 0.016, 15.813], [3.515, 10.094, 13.973], [4.978, 2.788, 12.583], [3.937, 3.087, 14.339], [6.349, 0.252, 19.863], [10.313, 2.192, 15.478], [0.514, 7.834, 15.364], [8.344, 1.984, 16.134], [3.927, 6.565, 13.812], [6.091, 4.801, 16.98], [4.498, 8.426, 15.06], [6.589, 1.87, 17.458], [7.083, 7.113, 15.947], [1.512, 9.541, 14.454], [7.498, 5.793, 13.987]]}, "structure_after_r2SCAN": {"cell_angstrom": [10.5, 10.5, 29.0], "elements": "O O O Si O O Si Si O O O O O O Si O O Si Si O O O Si O O Si Si Si Si O O O Si Si O O O O O O O O O Si O Si O O O O O O Si Si Si O Si O Si O Si O O Si O Si Si O O O O O O O Hf Hf O O O Hf O O O Hf O Hf Hf O O O O Hf O Hf O O Hf O Hf O Hf O O Hf O Hf O O O O O O Hf O O O O Hf Hf Hf O O O O O Hf O Hf O O O Hf Hf Hf O O Hf O Hf O O O O O O O O O O O Zr O Zr O Zr O O Zr Zr Zr Sr O O O O Sr", "tags": "0101010001001100011110011111000000101000011100110011001110000000111100112121111221111222211111112111122221221222211122112221111212112112212211211111111111111111111111", "positions_angstrom": [[1.491, 1.993, 8.641], [2.249, 4.212, 10.037], [9.067, 2.102, 5.135], [5.202, 8.237, 11.767], [9.126, 8.83, 7.293], [2.576, 2.884, 12.209], [10.117, 4.784, 8.017], [3.852, 3.66, 6.304], [1.049, 8.034, 7.36], [5.019, 8.27, 10.15], [8.272, 7.332, 5.292], [5.706, 0.946, 7.862], [7.505, 2.167, 9.539], [0.168, 10.286, 8.388], [5.2, 6.271, 6.919], [8.322, 10.027, 5.098], [3.523, 3.583, 7.864], [0.683, 0.816, 9.486], [2.136, 4.365, 11.655], [3.006, 5.542, 12.29], [9.113, 6.245, 11.766], [2.605, 4.09, 5.392], [10.39, 8.672, 8.295], [1.385, 10.223, 10.542], [10.468, 8.029, 9.731], [8.557, 2.115, 10.783], [7.564, 9.978, 11.28], [9.715, 4.831, 11.181], [1.323, 4.971, 5.766], [8.034, 4.657, 5.489], [4.728, 7.453, 5.913], [4.507, 6.543, 8.366], [7.152, 0.854, 8.613], [3.943, 8.838, 6.209], [2.527, 7.813, 9.939], [4.949, 4.838, 6.214], [9.993, 4.849, 9.601], [9.481, 3.463, 7.313], [6.614, 1.457, 5.416], [8.233, 0.871, 7.394], [0.058, 4.29, 5.027], [7.324, 10.108, 9.653], [3.692, 0.451, 12.107], [3.89, 7.888, 9.053], [1.112, 4.947, 7.394], [1.286, 8.006, 5.747], [10.035, 1.647, 10.286], [3.804, 2.104, 10.018], [4.82, 10.1, 5.782], [6.773, 6.34, 7.18], [8.67, 3.602, 11.479], [5.713, 6.888, 12.525], [9.26, 3.594, 5.696], [5.319, 1.043, 6.272], [2.751, 2.966, 9.117], [0.743, 7.988, 12.021], [3.87, 1.961, 11.635], [9.29, 6.03, 7.377], [9.034, 8.709, 5.668], [0.013, 8.662, 5.019], [8.076, 6.075, 6.296], [2.578, 8.879, 5.358], [1.52, 6.485, 5.269], [8.101, 0.973, 5.771], [6.241, 9.471, 12.047], [1.281, 8.581, 10.608], [9.633, 7.761, 12.282], [8.017, 0.961, 11.804], [3.565, 8.89, 7.788], [4.25, 2.17, 5.876], [3.048, 10.173, 16.377], [1.564, 3.246, 19.628], [6.768, 5.362, 23.122], [5.385, 9.467, 17.424], [4.056, 5.599, 23.222], [4.328, 6.257, 19.325], [1.079, 10.412, 19.546], [10.318, 7.523, 19.725], [10.338, 5.766, 15.379], [4.172, 1.697, 23.261], [8.08, 0.248, 23.264], [3.875, 1.174, 18.56], [7.631, 3.478, 15.248], [0.831, 5.963, 18.648], [4.922, 0.931, 14.662], [6.837, 7.29, 22.436], [1.274, 3.555, 21.653], [5.134, 7.312, 23.655], [10.354, 3.48, 23.241], [9.084, 2.595, 17.918], [1.636, 4.538, 17.372], [0.177, 1.73, 18.953], [8.732, 8.897, 11.573], [10.285, 9.156, 18.487], [8.162, 1.394, 20.97], [2.245, 6.221, 20.103], [9.43, 9.07, 23.057], [1.377, 1.774, 17.364], [3.009, 3.049, 18.135], [8.388, 8.332, 18.039], [1.204, 0.551, 15.645], [7.896, 8.048, 23.828], [8.183, 6.172, 21.291], [9.046, 5.099, 22.816], [5.563, 1.946, 21.828], [4.446, 9.949, 19.402], [2.586, 2.106, 22.18], [4.766, 5.386, 21.407], [4.089, 2.807, 16.392], [2.202, 5.012, 22.659], [2.85, -0.011, 23.421], [8.355, 9.003, 21.347], [6.258, 3.868, 21.674], [0.003, 9.51, 16.471], [4.239, 6.343, 17.291], [3.357, 9.847, 21.092], [10.129, 6.759, 23.302], [4.045, 8.926, 22.891], [8.326, 6.736, 19.366], [7.069, 8.691, 16.544], [4.503, 3.647, 23.736], [5.364, 0.007, 23.382], [7.891, 3.286, 22.72], [9.169, 0.314, 18.727], [3.664, 8.209, 18.867], [4.868, 0.861, 16.598], [4.277, 4.292, 18.898], [9.257, 1.791, 22.598], [6.941, 3.564, 19.863], [0.078, 0.342, 23.209], [6.321, 6.545, 19.178], [7.521, 1.803, 19.102], [6.7, 0.106, 21.756], [3.445, 8.044, 16.705], [1.23, 7.536, 17.428], [2.749, 7.34, 23.117], [1.559, 0.21, 21.688], [9.462, 7.778, 13.874], [1.166, 6.817, 21.91], [5.67, 8.761, 21.488], [0.19, 1.805, 21.096], [-0.024, 5.112, 21.23], [0.708, 8.786, 22.024], [2.462, 1.403, 14.417], [3.762, 8.403, 12.531], [4.912, 4.902, 14.51], [2.202, 4.101, 14.583], [0.562, 4.573, 12.011], [9.4, 5.448, 18.412], [2.395, 7.042, 15.115], [0.654, 4.04, 15.656], [7.624, -0.099, 15.704], [3.515, 10.034, 13.894], [4.996, 2.713, 12.512], [3.906, 3.016, 14.248], [6.25, 0.251, 19.721], [10.247, 2.063, 15.308], [0.515, 7.765, 15.255], [8.288, 1.864, 15.979], [3.97, 6.516, 13.77], [6.055, 4.714, 16.874], [4.544, 8.366, 15.006], [6.544, 1.838, 17.312], [7.044, 6.911, 15.844], [1.507, 9.451, 14.344], [7.495, 5.622, 13.868]]}, "run_times": ["melt and quench of 2 cells with the learned potential PET-MAD, 64 runs (166 atoms): 2,000 to 5,212 s each on 4 vCPUs (AMD EPYC, Intel Xeon).", "r²SCAN relaxation, 128 runs (166 atoms): 101 to 847 s each on 16 vCPUs (AMD EPYC, Intel Xeon).", "HSE06 single point, 4 runs (166 atoms): 490 to 643 s each on 16 vCPUs (AMD EPYC)."]}